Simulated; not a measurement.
{"formula": "La2Si2O7", "space_group": "P-1", "property": "point defect", "of": {"defect": "Cl on O's site", "site": ["O", "2i", 0.0608, 0.9817, 0.1499]}, "method": {"name": "DD-RSH-CAM supercell at one k-point, with the atoms relaxed from where r²SCAN left them after a search in PBEsol, and corrected for its size, with r²SCAN's changes of energy in a larger supercell of 176 atoms", "program": "VASP 6.6.1, with our DFT code for the band gap and the permittivities, and pydefect 0.10.1 for the correction", "known_error": "Seventeen donors' levels were 0.19 eV from measured ones on average, but the six deeper than 0.1 eV were 0.4 off and the worst 1.7; those tests had no larger supercell and no relaxation in the hybrid."}, "notes": ["Only the nearest neighbours are listed, so longer bonds may be left out. An element's sites are numbered in the order in which the structure lists them.", "In our tests on nine oxides of Zn, Cd or main-group metals, DD-RSH-CAM's gap was always wider than the measured one, by 0.7 eV on average. So this gap may be too wide, and levels may lie nearer one edge or both than is given.", "The remaining notes are on the crystal's structure and ground state.", "The gap in r²SCAN is typically 20 to 30% too narrow, by our tests."], "caution": "Some of these results are doubtful; see the notes after them.", "values": {"host_band_gap_eV": 8.55, "stable_charges": [1, -1], "transition_levels": [{"charges": "+1/-1", "above_valence_band_eV": 6.1, "below_conduction_band_eV": 2.45}]}, "structure": {"cell": {"a": 6.82, "b": 6.875, "c": 12.517, "alpha": 82.84, "beta": 88.3, "gamma": 88.88}, "sites": [["La", "2i", 0.0809, 0.3337, 0.1558], ["La", "2i", 0.2377, 0.7152, 0.3517], ["La", "2i", 0.3226, 0.2631, 0.8615], ["La", "2i", 0.3692, 0.8671, 0.6394], ["Si", "2i", 0.1625, 0.8141, 0.0885], ["Si", "2i", 0.1634, 0.1942, 0.4118], ["Si", "2i", 0.2268, 0.3956, 0.6068], ["Si", "2i", 0.4302, 0.7844, 0.8962], ["O", "2i", 0.0037, 0.3266, 0.9517], ["O", "2i", 0.0182, 0.8663, 0.6546], ["O", "2i", 0.0608, 0.9817, 0.1499], ["O", "2i", 0.0766, 0.4155, 0.7086], ["O", "2i", 0.0926, 0.2832, 0.5242], ["O", "2i", 0.2937, 0.6384, 0.8385], ["O", "2i", 0.2974, 0.3521, 0.3363], ["O", "2i", 0.2995, 0.9035, 0.9827], ["O", "2i", 0.3035, 0.5971, 0.5423], ["O", "2i", 0.3085, 0.67, 0.1655], ["O", "2i", 0.3072, 0.0053, 0.447], ["O", "2i", 0.3804, 0.3151, 0.045], ["O", "2i", 0.4026, 0.2505, 0.6531], ["O", "2i", 0.4886, 0.9621, 0.8039]], "relaxed_in": "r²SCAN", "starting_structure": "a measured one from the Crystallography Open Database"}, "ground_state": {"method": "r²SCAN", "program": "our DFT code", "energy_above_hull_meV_per_atom": 0, "magnetic_order": "none"}, "notes_on_the_results": {"notes": ["Charges from +1 to −1 were calculated, in a supercell of 88 atoms whose images lie 9.6 Å apart. There, at one mean-value k-point, away from Γ, VASP relaxed 34 defect structures with PBEsol, and then, with r²SCAN, the best at each charge that the defect held. A relaxation stops, often at its first step in the second functional, once it is predicted to gain under 4 meV more in the first or 8 meV in the second, and that gain is counted. One that runs out of steps may have up to 50 meV left. The size correction (after Kumagai and Oba) uses a static permittivity of 12.8 to 15.3 by axis. Each of three sites of O had its own search through the charges. The numbers here are for the site O3, on which the defect costs least in r²SCAN, to within 0.05 eV, at a charge of −1. Of the 14 sites that O has, only three were calculated.", "VASP then relaxed the perfect cell and three of the defect's structures in DD-RSH-CAM, on the same lattice. The perfect cell's atoms moved by up to 0.10 Å, which gained 0.44 eV, and the defect's structures were given the same moves beforehand. The valence-band top is the perfect cell's highest level, moved by r²SCAN's step from its k-point to the true top. The gap of 8.55 eV is DD-RSH-CAM's by our DFT code on r²SCAN's structure, plus the 0.02 eV by which relaxing widened it at the cell's k-point. DD-RSH-CAM's share of exact exchange falls from 100% at short range to 29% at long range, which is the inverse of the crystal's electronic permittivity, and is half way between at 0.3 Å.", "With r²SCAN, VASP also relaxed the states that are stable or nearly so in a larger supercell, of 176 atoms whose images lie 13.8 Å apart, and corrected them likewise. That changed their energies by −0.04 eV at +1, −0.02 eV at 0 and +0.02 eV at −1. DD-RSH-CAM wasn't run in that cell, and its energies at those charges are given the same changes.", "As the Fermi level rises through the gap, the defect's charge goes from +1 to −1. (+1/−1) lies 6.10 eV above the valence-band top and 2.45 eV below the conduction-band bottom. It takes more than one electron at once (negative U), and there the charge 0 lies 1.27 eV higher.", "Counting from the valence-band top, the study from r²SCAN's energies, in HSE06's gap of 6.8 eV, has (+1/−1) at 4.69 eV. That puts (+1/−1) 2.15 eV below HSE06's conduction-band bottom.", "At a charge of +1, it has 1 Si at 2.07 Å and 1 La at 2.86 Å, where O had 1 Si at 1.58 Å and 1 La at 2.40 Å, and lies 0.4 Å off the site. At a charge of −1, it has 6 O at 2.58 to 3.08 Å, 4 La at 2.79 to 3.03 Å and 1 Si at 2.97 Å, where O had 1 Si at 1.58 Å, 1 La at 2.40 Å and 2 O at 2.64 to 2.68 Å, and lies 1.2 Å off the site, and one O atom has moved 1.4 Å towards the defect's site.", "The defect's own relaxation in DD-RSH-CAM gained 0.05 eV at +1, 0.08 eV at 0 and 0.11 eV at −1.", "Much of the conduction-band bottom lies on La, whose 4f levels r²SCAN misplaces, so the defect's levels are less sure than usual.", "The levels on the other sites are only for information, and are from r²SCAN's energies in the first supercell, counted from HSE06's valence-band top. On O12 it costs 0.88 eV more in mid-gap, and has (+1/−1) at 5.26 eV. On O8 it costs 2.25 eV more in mid-gap, and has (+1/−1) at 4.78 eV, though that isn't settled. On O8 the levels aren't settled, since at a charge of 0 a run didn't finish or didn't settle. So a lower state on another site may have been missed."]}, "run_times": {"this_property": ["Our DFT code, r²SCAN DFPT permittivity and Born charges with their ground state (44 atoms, 16 k-points, further k-points of its own for the field's response): 4 s on one H100 GPU.", "Our DFT code, RPA@r²SCAN dielectric matrix at one q-point with its ground state (44 atoms, 2 k-points, 2,428 empty bands, 100 eV screening cutoff): 2.8 min on 16 vCPUs (AMD EPYC).", "Our DFT code, DD-RSH-CAM single point (44 atoms, 12 k-points): 10 min on 16 vCPUs (Intel Xeon).", "Our DFT code, DD-RSH-CAM's screened stand-in single point with band energies (44 atoms, 12 k-points, bands at 8 k-points): 11 min on 16 vCPUs (AMD EPYC).", "Our DFT code, r²SCAN single point (44 atoms, 16 k-points): 25 s on 4 vCPUs (Intel Xeon 6975P-C).", "Our DFT code, HSE06 single point with band energies (44 atoms, 12 k-points, bands at 8 k-points): 15 min on 16 vCPUs (AMD EPYC).", "Our DFT code, r²SCAN single point with band energies (44 atoms, 36 k-points, bands at 4 k-points): 16 s on 16 vCPUs (AMD EPYC).", "Our DFT code, r²SCAN DFPT Γ-point phonons, permittivity and Born charges with their ground state (44 atoms, 16 k-points, further k-points of its own for the field's response): 1.8 min on 16 vCPUs (AMD EPYC).", "pydefect, finite-size charge corrections, 49 runs: 2 to 6 s each on 4 vCPUs, summing to 2.2 min.", "Its runs, timed or not, include those on the perfect crystal, and the semilocal search for the defect's structures."]}}